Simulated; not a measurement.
{"formula": "Li3Y2NpSe6", "space_group": "C2/m", "property": "magnetic ground state among collinear orders", "method": {"name": "r²SCAN", "program": "dft", "known_error": "On compounds of Ce, Yb and the actinides in our tests, it told rightly whether a magnet has a net moment or is an antiferromagnet in 29 of 41, and gave moments to 30 of 43 that have no magnetic order."}, "notes": ["The moments are spins alone, and a site's is that within a sphere whose radius is about 0.4 of its atom's shortest bond.", "The values with spin–orbit coupling rest on a further run, with no atom moved and the spins started along c. All the others leave it out. A small change in an actinide's spin doesn't show that the coupling matters little.", "A partly filled 5f shell has several states in r²SCAN, and a calculation can end in one that is up to 0.1 eV per atom above the lowest, with another gap and another ranking of the magnetic orders.", "The moments on neptunium are the spins alone, without the orbital moment, which opposes the spin and is usually as large or larger. The real moments on neptunium, and their order, may be quite different, or they may vanish.", "r²SCAN puts the filled 5f levels of neptunium too high and the empty ones too low, so the real gap may be much wider than r²SCAN's.", "With spin–orbit coupling a gap in r²SCAN is usually too narrow, so it needn't be nearer the real one than the gap without."], "caution": "Some of these results are doubtful; see the notes after them.", "values": {"magnetic_order": "ferromagnetic", "kind_of_order_is_decided_in_this_method": false, "net_moment_μB_per_formula_unit": 4.0, "magnetisation_T": 0.16, "site_moments_μB": {"Np": 3.7}, "with_spin_orbit": {"sizes_of_spin_moments_μB": {"Np": 3.58}, "net_spin_moment_μB_per_formula_unit": 3.88}, "without_it_on_the_same_k_points": {"sizes_of_spin_moments_μB": {"Np": 3.7}, "net_spin_moment_μB_per_formula_unit": 4.0}, "list_of_orders": [{"order": "spins opposed in all of the Np–Np pairs at 6.92 Å and none at 7.11 Å", "energy_meV_per_magnetic_atom": -10.1}, {"order": "spins opposed in none of the Np–Np pairs at 6.92 Å and 2/3 at 7.11 Å", "energy_meV_per_magnetic_atom": -1.4}, {"order": "spins opposed in all of the Np–Np pairs at 6.92 Å and 2/3 at 7.11 Å", "energy_meV_per_magnetic_atom": -1.4}, {"order": "parallel spins", "energy_meV_per_magnetic_atom": 0}]}, "structure": {"cell": {"a": 7.118, "b": 12.334, "c": 6.904, "beta": 110.07}, "sites": [["Li", "2a", 0, 0, 0], ["Li", "4g", 0, 0.3304, 0], ["Y", "4h", 0, 0.1664, 0.5], ["Np", "2d", 0, 0.5, 0.5], ["Se", "4i", 0.2441, 0, 0.7537], ["Se", "8j", 0.2457, 0.1702, 0.2473]], "relaxed_in": "r²SCAN", "starting_structure": "a calculated one from the Alexandria database"}, "ground_state": {"method": "r²SCAN", "program": "dft", "energy_above_hull_meV_per_atom": 7}, "notes_on_the_results": {"notes": ["By their coarse meshes of k-points, the list's energies can be several meV off.", "The magnetic order is undecided, since the lowest states are too close to rank with confidence. One of them has opposed spins and no net moment, and the values are for another.", "This is the lowest state found from six collinear starts. The list's distances and energies, per Np, are from rougher runs with fewer k-points, on the structure relaxed from parallel spins. With the two compared states relaxed and with the full k-points, the best other state lies 0.1 meV per Np higher. The gap depends on the order: in r²SCAN and on the same k-points, another state, with opposed spins and no net moment, has a gap that is 0.11 eV wider.", "The rougher runs and the final ones disagree by far more than their k-points explain, so they probably reached different fillings of the orbitals. So the differences from parallel spins in the list aren't couplings of the spins, and the order is in doubt."]}}